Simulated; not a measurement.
{"reaction": "[NbO(OH)₃(H₂O)₂] + C₂H₄O₂ ⇌ [NbO(C₂H₃O₂)(OH)₂(H₂O)₂] + H₂O", "what": "Exchange of hydroxide, oxide or water for C₂H₄O₂, to give Nb(V) with 1 × acetate, at a net charge of 0", "ligand": {"name": "acetate", "as_a_neutral_molecule": "C₂H₄O₂", "SMILES_without_its_movable_protons,_and_with_its_donors_numbered": "[O-:1]C(C)=[O:2]"}, "about": "An equilibrium in water at 25 °C and infinite dilution, of the sort that decides what wet etches, cleans and polishes dissolve and keep in solution. A complex here has one central atom, and is given in its lowest form found, with whatever number of bound waters that has. Ions and ligands are crossed to fill series, so many of these species would really precipitate, polymerise or react further, or form too slowly to be seen, and none of that is considered.", "series": ["Exchange of hydroxide, oxide or water for C₂H₄O₂, to give M(V) with 1 × acetate, at a net charge of 0", "Exchange of hydroxide, oxide or water for L, with a charge of 0, to give Nb(V) with 1 × L, at a net charge of 0", "Exchange of hydroxide, oxide or water for C₂H₄O₂, to give Nb(V) with n × acetate, at a net charge of 0", "Exchange of hydroxide, oxide or water for C₂H₄O₂, to give Nb(V) with 1 × acetate, at a net charge of q"], "method": {"solvent": "There are two models of the water, both inside a continuum. The fuller one gives each solute 12 explicit outer waters, beyond any that are bound to its centre. The other has no outer waters. The continuum has no hydrogen bonds, and hydrates small or highly charged ions too weakly, so without outer waters a reaction that neutralises charge is often too favourable by many powers of ten.", "structures": "The learned potential OrbMol-v2, with a cheap continuum and corrections from DFT, searched the number of bound waters, the donors, the protons' places, the shape and the conformation. The lowest forms were then relaxed in B3LYP-D4 by PySCF, in C-PCM water with SMD's radii, with def2-SVP on H to F, def2-TZVP on heavier atoms (less the main groups' f functions), and diffuse functions on N, chalcogens and halogens. They were ranked by their free energy in ωB97M-V, the main method, less 8 kJ/mol for each bound water, which is our estimate of its gain from outer waters. The lowest was given outer waters, as were any close second and any likely form with one or two more bound waters, which may last only among outer ones. The lowest of those was then taken, by that method and the potential's vibrations, or by DFT's own where those were in doubt. It's used in every method. The model with no outer waters uses the form from which that cluster was begun, which needn't be its own lowest. Except under its clusters, a species is described below as it is with no outer waters.", "outer_waters": "The learned potential searched about 250 arrangements of the outer waters on that form, and B3LYP-D4 relaxed the whole of the likeliest cluster in which the solute keeps its protons and ligands. Its vibrations are from one-sided differences of DFT's forces, less the potential's estimate of their anharmonic error. A solute X has the chemical potential of X(H₂O)₁₂, less that of (H₂O)₁₂ at a twelfth of the liquid's concentration. One minimum so stands for the liquid's many arrangements. Bound waters may come off as it relaxes, which leaves more than 12 outer ones, and those further ones are subtracted at water's own chemical potential. The solute's conformation isn't searched again among the waters, so it may keep an inner hydrogen bond that they would really open. A free ligand, or an ion with only water's ligands, usually has the mean of two or three independent searches. Any CCSD(T) value with outer waters is ωB97M-V's, plus what CCSD(T) changes in the reaction without them, in which each proton is for this counted as H₃O⁺ less H₂O. There is none if a species has another form among the waters.", "free_energies": "All methods share the terms for nuclear motion: a rigid rotor with B3LYP-D4's unscaled harmonic vibrations, from differences of its forces, with Grimme's free-rotor entropy for modes under about 100 cm⁻¹. Small imaginary wavenumbers, which waters' nearly free turns often give, count as real. The terms include the spin's multiplicity and the symmetry number, which for a complex and its clusters is that of its donors on the nearest ideal polyhedron, halved if it's chiral and its ligand isn't. A linear complex has the whole molecule's, if that is larger. Other forms, conformers and orbital degeneracy aren't counted. Solutes are at 1 mol/L, and water is the pure liquid.", "stand_ins": "So it searched again, with a closed-shell element standing in for the centre, for the outer waters of [NbO(OH)₃(H₂O)₂], and for the outer waters of [NbO(C₂H₃O₂)(OH)₂(H₂O)₂]. DFT relaxed both results with the real element, and the second was taken if it was clearly lower or a new form.", "energies": "Final energies are single points by PySCF, in the def2-TZVPD basis with density fitting, in SMD's continuum of water at 25 °C, with SMD18's radii for Br and I and at least 2 Å for each metal. Elements past Kr have def2's scalar-relativistic core potentials, and there is no other relativity, no spin–orbit coupling and no counterpoise correction. The second continuum is C-PCM, with 1.2 times the van der Waals radii (1.32 Å for H, and at least 2.4 Å for metals) and no surface tensions. The values in a vacuum are on the same structures. There most ions with two or more negative charges don't bind their last electrons, which only the basis holds in. CCSD(T) is a composite estimate of its basis limit in a vacuum, with ωB97M-V's solvation energy added: Hartree–Fock in quadruple zeta, MP2's correlation extrapolated from triple and quadruple zeta (both by PySCF), and Psi4's DLPNO-CCSD(T) less its local MP2 in triple zeta, with its normal cut-offs, but for a tight one on pairs and looser ones on triples. The bases are jun-cc-pV(n+d)Z for H, B to F and Al to Cl, cc-pwCVnZ for the d block, and aug-cc-pwCVnZ less its highest diffuse shell for the heavier p block, with core potentials from Cu on. The d block's outer cores and the heavier p block's d shells are correlated, and other cores are frozen. On 14 small reactions of ours, the local approximation was 0.014 eV (0.6% of their mean size) from canonical CCSD(T) on average, and at most 0.04 eV (3%), and bound every complex a little too weakly. The local approximation can err more for a metal's oxo ions than for other species. On seven such reactions it was within 0.04 eV of canonical CCSD(T) for four, and off by 1.0, 2.2 and 2.3 powers of ten for the rest, the last being for HMnO₄'s pKa with no outer waters, which it puts at −2.0 against the canonical −4.3 (about 50% off).", "water": "With outer waters, a water molecule's chemical potential is the step from (H₂O)₁₂ to (H₂O)₁₃, by the means of about 16 searches of each. Without them, it's that of one molecule in the continuum, at 55.34 mol/L.", "properties": "Charges, spins and Wiberg's bond orders are of ωB97M-V's orbitals in SMD, in intrinsic atomic orbitals that are built on the free atoms' Hartree–Fock orbitals. The frontier levels are that calculation's too, where the lowest empty one is often a diffuse state, and the dipole is about the centre of mass.", "tests": "Of 464 species that were searched again with twice the starts, 13 came out over 14 kJ/mol lower with outer waters, which is 2.5 powers of ten in a constant, and 13 as much higher. The largest fall was 25 kJ/mol. Of 925 searches of outer waters on ions that had several, 1 ended over 25 kJ/mol above their middle one, or the lower of two. Such a stray is left out, but wouldn't be noticed in a complex with a ligand, which nearly always has only one. In 189 reactions with no outer waters, ωB97M-V/def2-QZVPPD was 2.9 kJ/mol from the main method on average (4.2% of their free energies' mean size). In 189 reactions with no outer waters, ωB97M-V by Psi4 was 0.9 kJ/mol from the main method on average (1.3% of their free energies' mean size).", "runs": "The runs below include those on rival forms, whose warnings needn't apply to the forms that are used."}, "results": [{"model": "with 12 outer waters", "equation": "[NbO(OH)₃(H₂O)₂] + C₂H₄O₂ ⇌ [NbO(C₂H₃O₂)(OH)₂(H₂O)₂] + H₂O", "known_error": "We found too few measured constants of this sort to check it. As a rough guide, this is the check of our binding constants. Against 553 binding constants that were measured, or follow from measured constants, ωB97M-V's values with 12 outer waters were 2.5 powers of ten off on average (50% of their mean size), with a mean error of +1.8.", "scatter": "Independent searches of one solute's outer waters scatter by about 6 kJ/mol, which here is a standard deviation of about 1.4 in the value.", "log₁₀ K of exchange": {"ωB97M-V": 3.0, "PBE0-D3(BJ)": 2.8, "r²SCAN-D4": 2.5, "CCSD(T)": 3.1}, "agreement": "The 4 methods agree in sign, and span 0.6, or 20% of ωB97M-V's value. They share the structures and the model of the water, whose errors aren't in that spread."}, {"model": "with no outer waters", "equation": "[NbO(OH)₃(H₂O)₂] + C₂H₄O₂ ⇌ [NbO(C₂H₃O₂)(OH)₂(H₂O)₂] + H₂O", "known_error": "We found too few measured constants of this sort to check it. As a rough guide, this is the check of our binding constants. Against 553 binding constants that were measured, or follow from measured constants, ωB97M-V's values with no outer waters were 9.3 powers of ten off on average (185% of their mean size), with a mean error of +9.3.", "log₁₀ K of exchange": {"ωB97M-V": 2.0, "PBE0-D3(BJ)": 2.8, "r²SCAN-D4": 2.7, "LC-ωPBE-D3(BJ)": 2.5, "CCSD(T)": 2.1}, "agreement": "The 5 methods agree in sign, and span 0.8, or 40% of ωB97M-V's value. They share the structures and the model of the water, whose errors aren't in that spread.", "in_another_continuum": {"ωB97M-V in C-PCM": 1.6}}], "free_energy's_parts_kJ_per_mol": {"ωB97M-V energy in a vacuum": -45.8, "ωB97M-V SMD solvation": 10.9, "B3LYP-D4 nuclear motion, with spin and symmetry": 23.3, "total with no outer waters": -11.6, "ωB97M-V change to the model with outer waters": -5.7, "total with 12 outer waters": -17.2}, "species": [{"species": "[NbO(OH)₃(H₂O)₂]", "spin": "singlet", "coordination_number": 6, "shape": "distorted octahedral", "opposite_each_other": ["H₂O and O", "H₂O and OH"], "bonds_to_the_centre": [{"donor": "O", "B3LYP-D4_lengths_Å": [1.738], "ωB97M-V_bond_orders": [1.81]}, {"donor": "OH", "B3LYP-D4_lengths_Å": [1.953, 1.971, 1.981], "ωB97M-V_bond_orders": [0.82, 0.78, 0.74]}, {"donor": "H₂O", "B3LYP-D4_lengths_Å": [2.306, 2.452], "ωB97M-V_bond_orders": [0.26, 0.17]}], "ωB97M-V_charges_e": {"Nb": 1.81, "OH, on average": -0.46, "O": -0.71, "H₂O, on average": 0.14}, "most_positive_proton": {"on": "O", "ωB97M-V_charge_e": 0.436, "B3LYP-D4_bond_length_Å": 0.971}, "ωB97M-V_levels_eV": {"highest filled": -10.739, "lowest empty": 0.61}, "ωB97M-V_dipole_D": 14.26, "ωB97M-V_SMD_solvation_energy_kJ_per_mol": -180.0, "CCSD_T1_diagnostic": 0.0206, "B3LYP-D4_zero_point_energy_kJ_per_mol": 235.9, "symmetry_number": 1, "searched": {"relaxations by the learned potential": 264, "constitutions ranked by DFT": 18, "forms that DFT began to relax": 6}, "other_forms": [{"form": "[NbO(OH)₃(H₂O)]", "spin": "singlet", "shape": "trigonal bipyramidal", "donors": {"O": 1, "OH": 3, "H₂O": 1}, "free_energy_above_it_with_no_outer_waters_kJ_per_mol": {"ωB97M-V": -0.7, "PBE0-D3(BJ)": -6.0, "r²SCAN-D4": 1.4, "LC-ωPBE-D3(BJ)": -3.2}}, {"form": "[NbO(OH)₃]", "spin": "singlet", "shape": "tetrahedral", "donors": {"OH": 3, "O": 1}, "free_energy_above_it_with_no_outer_waters_kJ_per_mol": {"ωB97M-V": -1.9, "PBE0-D3(BJ)": -12.2, "r²SCAN-D4": 1.2, "LC-ωPBE-D3(BJ)": -9.0}}], "forms_compared_with_outer_waters": {"about": "Each is from its own search, and as DFT left it. Their free energies are by ωB97M-V and the learned potential's vibrations, and are unsure by about 10 kJ/mol. ", "forms": [{"form": "[NbO(OH)₃(H₂O)₂]", "spin": "singlet", "shape": "octahedral", "donors": {"OH": 3, "O": 1, "H₂O": 2}, "free_energy_kJ_per_mol": 0}, {"form": "[NbO(OH)₃(H₂O)]", "spin": "singlet", "shape": "trigonal bipyramidal", "donors": {"OH": 3, "O": 1, "H₂O": 1}, "free_energy_kJ_per_mol": 29}]}, "its_clusters_with_outer_waters": [{"hydrogen_bonds_given_to_the_outer_waters": 7, "hydrogen_bonds_taken_from_them": 5, "ωB97M-V_charge_on_them_e": 0.13, "B3LYP-D4_bonds_to_the_centre_Å": {"O": [1.759], "OH": [1.932, 1.984, 1.989], "H₂O": [2.206, 2.498]}, "ωB97M-V_chemical_potential_less_that_with_no_outer_waters_kJ_per_mol": -8.4}, {"hydrogen_bonds_given_to_the_outer_waters": 7, "hydrogen_bonds_taken_from_them": 6, "ωB97M-V_charge_on_them_e": 0.07, "B3LYP-D4_bonds_to_the_centre_Å": {"O": [1.76], "OH": [1.939, 1.961, 2.013], "H₂O": [2.227, 2.421]}, "ωB97M-V_chemical_potential_less_that_with_no_outer_waters_kJ_per_mol": 0.2}]}, {"species": "C₂H₄O₂", "spin": "singlet", "the_ligands'_movable_protons_are_on": {"carboxyl O": 1}, "most_positive_proton": {"on": "O", "ωB97M-V_charge_e": 0.427, "B3LYP-D4_bond_length_Å": 0.976}, "ωB97M-V_most_negative_donor's_charge_e": -0.61, "ωB97M-V_levels_eV": {"highest filled": -10.77, "lowest empty": 0.988}, "ωB97M-V_dipole_D": 2.73, "ωB97M-V_SMD_solvation_energy_kJ_per_mol": -27.4, "CCSD_T1_diagnostic": 0.0145, "B3LYP-D4_zero_point_energy_kJ_per_mol": 159.4, "symmetry_number": 1, "searched": {"relaxations by the learned potential": 132, "constitutions ranked by DFT": 1, "forms that DFT began to relax": 3}, "its_clusters_with_outer_waters": [{"hydrogen_bonds_given_to_the_outer_waters": 1, "hydrogen_bonds_taken_from_them": 2, "ωB97M-V_charge_on_them_e": 0.03, "ωB97M-V_chemical_potential_less_that_with_no_outer_waters_kJ_per_mol": 9.3}, {"hydrogen_bonds_given_to_the_outer_waters": 1, "hydrogen_bonds_taken_from_them": 3, "ωB97M-V_charge_on_them_e": -0.03, "ωB97M-V_chemical_potential_less_that_with_no_outer_waters_kJ_per_mol": 13.1}, {"hydrogen_bonds_given_to_the_outer_waters": 1, "hydrogen_bonds_taken_from_them": 2, "ωB97M-V_charge_on_them_e": 0.03, "ωB97M-V_chemical_potential_less_that_with_no_outer_waters_kJ_per_mol": 9.5}]}, {"species": "[NbO(C₂H₃O₂)(OH)₂(H₂O)₂]", "spin": "singlet", "coordination_number": 6, "shape": "distorted octahedral", "opposite_each_other": ["H₂O and O", "H₂O and OH", "OH and carboxyl O of C₂H₃O₂"], "bonds_to_the_centre": [{"donor": "carboxyl O of C₂H₃O₂", "B3LYP-D4_lengths_Å": [2.079], "ωB97M-V_bond_orders": [0.5]}, {"donor": "O", "B3LYP-D4_lengths_Å": [1.733], "ωB97M-V_bond_orders": [1.84]}, {"donor": "OH", "B3LYP-D4_lengths_Å": [1.94, 1.943], "ωB97M-V_bond_orders": [0.87, 0.85]}, {"donor": "H₂O", "B3LYP-D4_lengths_Å": [2.228, 2.451], "ωB97M-V_bond_orders": [0.32, 0.17]}], "ωB97M-V_charges_e": {"Nb": 1.81, "C₂H₃O₂": -0.53, "H₂O, on average": 0.11, "O": -0.68, "OH, on average": -0.41}, "most_positive_proton": {"on": "O", "ωB97M-V_charge_e": 0.433, "B3LYP-D4_bond_length_Å": 0.971}, "ωB97M-V_levels_eV": {"highest filled": -10.704, "lowest empty": 0.656}, "ωB97M-V_dipole_D": 13.29, "ωB97M-V_SMD_solvation_energy_kJ_per_mol": -165.8, "CCSD_T1_diagnostic": 0.02, "B3LYP-D4_zero_point_energy_kJ_per_mol": 339.2, "symmetry_number": 0.5, "searched": {"relaxations by the learned potential": 528, "constitutions ranked by DFT": 72, "forms that DFT began to relax": 14}, "other_forms": [{"form": "[NbO(C₂H₃O₂)(OH)₂(H₂O)]", "spin": "singlet", "shape": "octahedral", "donors": {"carboxyl O of C₂H₃O₂": 2, "OH": 2, "O": 1, "H₂O": 1}, "free_energy_above_it_with_no_outer_waters_kJ_per_mol": {"ωB97M-V": -8.2, "PBE0-D3(BJ)": -3.4, "r²SCAN-D4": -0.9, "LC-ωPBE-D3(BJ)": -7.3}}, {"form": "[NbO(C₂H₃O₂)(OH)₂]", "spin": "singlet", "shape": "square pyramidal", "donors": {"carboxyl O of C₂H₃O₂": 2, "O": 1, "OH": 2}, "free_energy_above_it_with_no_outer_waters_kJ_per_mol": {"ωB97M-V": 4.4, "PBE0-D3(BJ)": 1.9, "r²SCAN-D4": 11.1, "LC-ωPBE-D3(BJ)": 0.8}}], "B3LYP-D4_harmonic_wavenumbers_cm⁻¹": "46 53 80 114 124 137 156 177 186 200 210 226 241 246 266 311 322 342 355 394 412 520 527 568 599 609 653 658 679 747 927 938 1004 1028 1048 1332 1402 1410 1422 1563 1589 1624 2974 3047 3128 3171 3755 3783 3788 3793 3831", "B3LYP-D4_atoms_Å": "Nb 0.000 0.000 0.000; O 2.023 -0.448 0.167; C 2.854 -1.443 0.158; C 4.311 -1.075 0.131; O 2.476 -2.629 0.173; H 4.946 -1.969 0.147; H 4.516 -0.484 -0.776; H 4.540 -0.434 0.997; O -0.054 -2.184 0.434; O 0.544 -0.925 -2.203; O -0.272 0.570 1.613; O -1.836 -0.307 -0.559; O 0.363 1.678 -0.904; H -0.674 -2.718 -0.090; H 0.870 -2.574 0.322; H -0.182 -0.999 -2.842; H 0.964 -1.801 -2.192; H -2.039 -0.773 -1.385; H 0.557 1.680 -1.855", "forms_compared_with_outer_waters": {"about": "Each is from its own search, and as DFT left it. Their free energies are by ωB97M-V and B3LYP-D4's vibrations, since the learned potential's were in doubt here.", "forms": [{"form": "[NbO(C₂H₃O₂)(OH)₂(H₂O)₂]", "spin": "singlet", "shape": "octahedral", "donors": {"carboxyl O of C₂H₃O₂": 1, "H₂O": 2, "O": 1, "OH": 2}, "free_energy_kJ_per_mol": 0}, {"form": "[NbO(C₂H₃O₂)(OH)₂(H₂O)]", "spin": "singlet", "shape": "octahedral", "donors": {"carboxyl O of C₂H₃O₂": 2, "OH": 2, "O": 1, "H₂O": 1}, "free_energy_kJ_per_mol": 15}]}, "its_clusters_with_outer_waters": [{"hydrogen_bonds_given_to_the_outer_waters": 5, "hydrogen_bonds_taken_from_them": 6, "ωB97M-V_charge_on_them_e": 0.07, "B3LYP-D4_bonds_to_the_centre_Å": {"carboxyl O of C₂H₃O₂": [2.097], "O": [1.744], "OH": [1.92, 1.951], "H₂O": [2.208, 2.429]}, "ωB97M-V_chemical_potential_less_that_with_no_outer_waters_kJ_per_mol": -8.2}], "the_first_cluster's_B3LYP-D4_atoms_Å": "Nb 0.000 0.000 0.000; O 1.902 -0.701 -0.539; C 2.621 -1.767 -0.614; C 4.076 -1.567 -0.922; O 2.137 -2.913 -0.461; H 4.632 -2.508 -0.832; H 4.165 -1.184 -1.952; H 4.498 -0.805 -0.251; O -0.218 -2.153 0.440; O -0.491 -0.911 -2.197; O 0.424 0.490 1.619; O -1.941 -0.013 0.203; O 0.271 1.642 -0.956; H -1.036 -2.664 0.149; H 0.580 -2.644 0.103; H -1.456 -1.120 -2.246; H -0.048 -1.770 -2.428; H -2.516 -0.463 -0.454; H 0.194 1.692 -1.940; O 3.470 -2.040 2.691; H 2.691 -1.624 3.130; H 3.088 -2.749 2.152; O -3.793 -3.273 2.049; H -4.761 -3.223 2.066; H -3.457 -2.380 2.332; O 0.598 -3.331 -2.794; H 1.159 -3.435 -2.001; H -0.105 -3.991 -2.692; O 0.093 1.320 -3.695; H -0.163 0.427 -3.365; H -0.705 1.673 -4.117; O -3.079 -1.603 -1.795; H -3.873 -1.677 -2.344; H -2.928 -2.483 -1.381; O 0.005 -3.268 3.026; H -0.740 -3.908 3.136; H -0.178 -2.814 2.178; O 1.201 -0.912 3.887; H 0.683 -1.739 3.789; H 0.901 -0.355 3.133; O -2.009 -5.170 3.013; H -1.669 -5.548 2.174; H -2.744 -4.580 2.734; O -2.667 -0.905 2.698; H -2.398 -0.553 1.813; H -1.833 -1.133 3.136; O -2.280 -3.659 -0.192; H -2.892 -3.572 0.579; H -1.821 -4.523 -0.070; O -0.807 -5.869 0.540; H -0.751 -6.751 0.142; H 0.120 -5.616 0.786; O 1.623 -4.967 1.465; H 1.175 -4.389 2.125; H 1.967 -4.342 0.800"}], "run_times": ["a search by a learned potential (OrbMol-v2, with a cheap continuum), with single points by B3LYP-D4 in C-PCM water in PySCF, 4 runs (3 to 22 atoms): 18 to 398 s each on 8 vCPUs (AMD EPYC).", "relaxation of the likeliest forms by B3LYP-D4 in C-PCM water, in PySCF, 4 runs (14 to 19 atoms): 191 to 569 s each on 8 vCPUs (AMD EPYC, Intel Xeon).", "a search by a learned potential (OrbMol-v2, with a cheap continuum), with single points and forces by B3LYP-D4 in C-PCM water in PySCF, 3 runs (17 to 22 atoms): 160 to 843 s each on 8 vCPUs (AMD EPYC, Intel Xeon).", "relaxation of the likeliest forms by B3LYP-D4 in C-PCM water, in PySCF, 2 runs (3 to 8 atoms): 17 to 38 s each on 4 vCPUs (AMD EPYC).", "vibrations by B3LYP-D4 in C-PCM water, in PySCF, 4 runs (3 to 11 atoms): 5 to 225 s each on 4 vCPUs (AMD EPYC).", "def2-TZVPD single points in PySCF, in four functionals in SMD water, and in ωB97M-V also in C-PCM and a vacuum, 14 runs (3 to 19 atoms): 11 to 718 s each on 4 vCPUs (AMD EPYC, Intel Xeon).", "vibrations by B3LYP-D4 in C-PCM water, in PySCF, 4 runs (13 to 19 atoms): 131 to 396 s each on 16 vCPUs (AMD EPYC, Intel Xeon).", "a search for forms with more bound waters by a learned potential (OrbMol-v2, with a cheap continuum), with single points by B3LYP-D4 in C-PCM water in PySCF, 2 runs (17 to 22 atoms): 50 to 76 s each on 8 vCPUs (AMD EPYC).", "a search of outer waters by a learned potential (OrbMol-v2, with a cheap continuum), 9 runs (44 to 55 atoms): 322 to 1,132 s each on 32 vCPUs (AMD EPYC, Intel Xeon).", "relaxation with outer waters by B3LYP-D4 in C-PCM water, in PySCF, 15 runs (44 to 55 atoms): 288 to 1,787 s each on 16 vCPUs (AMD EPYC, Intel Xeon).", "a search of outer waters by a learned potential (OrbMol-v2, with a cheap continuum), with a closed-shell stand-in for the centre, 6 runs (44 to 55 atoms): 782 to 1,661 s each on 32 vCPUs (AMD EPYC, Intel Xeon).", "def2-TZVPD single points in PySCF, in three functionals in SMD water, 5 runs (44 to 52 atoms): 698 to 1,138 s each on 16 vCPUs (AMD EPYC, Intel Xeon).", "vibrations with outer waters by B3LYP-D4 in C-PCM water, in PySCF, 11 runs (44 to 55 atoms): 1,165 to 3,046 s each on 32 vCPUs (AMD EPYC, Intel Xeon).", "def2-TZVPD single points in PySCF, in three functionals in SMD water, 3 runs (44 atoms): 1,020 to 1,484 s each on 8 vCPUs (AMD EPYC, Intel Xeon).", "def2-TZVPD single points in PySCF, in three functionals in SMD water (55 atoms): 726 s on 32 vCPUs (AMD EPYC)."]}